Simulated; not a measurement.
{"formula": "Eu2(C2O4)(HPO3)2·4H2O", "space_group": "P-1", "property": "electronic permittivity and Born charges", "method": {"name": "HSE06 perturbation theory, with the ions held, on the structure from r²SCAN, in its magnetic order", "program": "dft", "known_error": "In our tests of HSE06 on 15 magnetic insulators, beside four in which it gave no value or didn't finish, the electronic permittivity was typically 6% from the measured one, and no crystal's mean error was much over 10%, except in two compounds of Eu, whose values were 20 and 51% too high, but no tested crystal was molecular or hydrogen-bonded."}, "notes": ["The indices and the reflectance, at normal incidence, hold well below the gap and above the vibrations, and the polarisability is by Clausius and Mossotti's relation. A single permittivity is a mean over directions, and the single index and the reflectance follow from the mean electronic permittivity. The principal indices are listed lowest first, and the birefringence is their spread.", "Tensors have x along a and y in the plane of a and b, and a Born tensor is that of the atom at its site's listed position, with a row for each direction of the field. An element's sites are numbered in the structure's order.", "The structure's stability wasn't tested in HSE06.", "The remaining notes are on the crystal's structure and ground state.", "r²SCAN puts Eu's filled 4f levels too high, which narrows the gap of a compound of divalent Eu or closes it, and its volume can be 5% too small. It also binds trivalent Eu too weakly, by about 0.6 eV for each Eu atom beyond its usual error, in our test against measurement.", "Beside the open 4f shell of trivalent Ce, Eu or Yb, the gap in r²SCAN usually opens at the 4f levels, and was 4 to 8 times too narrow in our tests on five oxides.", "r²SCAN can choose the wrong magnetic order, or give one to a crystal that really has none."], "caution": "Some of these results are doubtful; see the notes after them.", "values": {"electronic_permittivity": 2.55, "refractive_index": 1.6, "principal_refractive_indices": [1.549, 1.606, 1.636], "birefringence": 0.088, "reflectance_below_the_gap": 0.053, "electronic_polarisability_Å3_per_formula_unit": 26.4, "electronic_permittivity_tensor": [[2.56, -0.09, 0.09], [-0.09, 2.49, 0.04], [0.09, 0.04, 2.6]], "born_charges_e": [{"site": "Eu", "mean": 3.98, "tensor": [[4.1, 0.06, 0.05], [-0.04, 3.99, 0.14], [0.09, 0.18, 3.85]]}, {"site": "H1", "mean": 0.6, "tensor": [[0.45, -0.24, -0.07], [-0.23, 1.02, 0.12], [-0.14, 0.33, 0.33]]}, {"site": "H2", "mean": 0.65, "tensor": [[0.6, -0.28, 0.26], [-0.25, 0.7, -0.38], [0.29, -0.46, 0.65]]}, {"site": "H3", "mean": -0.21, "tensor": [[-0.24, -0.01, 0.01], [-0.03, -0.19, -0.02], [0, -0.01, -0.19]]}, {"site": "H4", "mean": 0.49, "tensor": [[0.72, -0.03, -0.2], [-0.09, 0.38, 0.06], [-0.07, 0, 0.37]]}, {"site": "H5", "mean": 0.5, "tensor": [[0.31, 0.07, 0], [0.07, 0.38, -0.12], [-0.06, -0.05, 0.81]]}, {"site": "C", "mean": 1.66, "tensor": [[0.91, -0.21, 0.6], [-0.17, 0.9, 0.46], [0.62, 0.47, 3.17]]}, {"site": "P", "mean": 3.07, "tensor": [[3.89, -0.22, 0.62], [-0.02, 3.27, 0.23], [0.48, -0.02, 2.05]]}, {"site": "O1", "mean": -1.52, "tensor": [[-0.8, 0.22, -0.33], [0.31, -1.21, -0.38], [-0.08, -0.76, -2.53]]}, {"site": "O2", "mean": -1.49, "tensor": [[-1.13, 0.27, -0.35], [0.19, -0.82, -0.23], [-0.64, 0.07, -2.52]]}, {"site": "O3", "mean": -1.87, "tensor": [[-2.0, -0.45, 0.09], [-0.58, -2.65, -0.21], [0.03, -0.24, -0.94]]}, {"site": "O4", "mean": -1.85, "tensor": [[-2.03, 0.43, 0.18], [0.47, -2.51, -0.04], [0.17, 0.15, -1.02]]}, {"site": "O5", "mean": -1.23, "tensor": [[-0.95, 0.27, -0.15], [0.21, -1.27, 0.04], [-0.1, 0.03, -1.46]]}, {"site": "O6", "mean": -0.99, "tensor": [[-0.96, 0.04, 0.02], [0.08, -0.92, 0.17], [-0.05, 0.16, -1.1]]}, {"site": "O7", "mean": -1.8, "tensor": [[-2.85, 0.07, -0.71], [0.08, -1.07, 0.16], [-0.55, 0.14, -1.47]]}]}, "structure": {"cell": {"a": 6.562, "b": 6.962, "c": 7.596, "alpha": 110.26, "beta": 94.99, "gamma": 90.3}, "sites": [["Eu", "2i", 0.129, 0.2217, 0.4356], ["H", "2i", 0.1775, 0.5174, 0.8258], ["H", "2i", 0.2855, 0.3292, 0.8654], ["H", "2i", 0.3849, 0.7084, 0.2947], ["H", "2i", 0.5552, 0.1604, 0.9413], ["H", "2i", 0.5356, 0.7606, 0.8668], ["C", "2i", 0.0712, 0.9127, -0.0005], ["P", "2i", 0.328, 0.742, 0.4755], ["O", "2i", 0.0686, 0.7642, 0.8472], ["O", "2i", 0.1791, 0.932, 0.149], ["O", "2i", 0.1787, 0.5673, 0.4641], ["O", "2i", 0.1999, 0.936, 0.5339], ["O", "2i", 0.2053, 0.3722, 0.7708], ["O", "2i", 0.4349, 0.2215, 1.0008], ["O", "2i", 0.4775, 0.2385, 0.3951]], "relaxed_in": "r²SCAN", "starting_structure": "a measured one from the Crystallography Open Database"}, "ground_state": {"method": "r²SCAN", "program": "dft", "energy_above_hull_meV_per_atom": 108, "magnetic_order": "ferromagnetic", "kind_of_order_is_decided_in_this_method": false}, "notes_on_the_results": {"notes": ["Where the gap without exact exchange is narrow or closed, as it is here, HSE06's electronic permittivity can be far off.", "The remaining notes are on the crystal's structure and ground state.", "Its Eu has a moment of about 6 μB, which marks it as trivalent, or nearly so. The real trivalent ion has no moment in its ground state, since its orbital moment, which is left out here, cancels its spin. r²SCAN also puts its one empty majority-spin 4f level at or just above the Fermi level, which closes any real gap or makes it far too narrow.", "The magnetic order is undecided, since the lowest states are too close to rank with confidence.", "The gap depends on the order: in r²SCAN and on the same k-points, another state, with opposed spins and no net moment, has a gap that is 0.07 eV wider."]}, "run_times": {"this_property": ["HSE06 single point (30 atoms, 36 k-points, spin-polarised): 3.2 min on 16 vCPUs (Intel Xeon).", "HSE06 DFPT permittivity and Born charges with their ground state (30 atoms, 36 k-points, further k-points of its own for the field's response, spin-polarised): 21 min on 32 vCPUs (Intel Xeon).", "Together these used 12 vCPU-hours."]}}